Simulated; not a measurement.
{"formula": "NiPdZn6", "space_group": "P4/mmm", "property": "orbital make-up of the electronic states", "method": {"name": "r²SCAN, with Löwdin's projections of the states", "program": "our DFT code", "known_error": "In our tests on 61 crystals, our DFT code and VASP agreed within 0.05 eV on a centre and 1 point on a share nine times in ten, but another choice of orbitals often changes a share by 10 to 60% of itself, and typically moves a centre by 0.1 eV, or by 0.3 for an early metal's d and 0.7 for a metal's p."}, "notes": ["Our DFT code projects the states on free atoms' orbitals, made orthogonal by Löwdin's method, and our own script averages over energy, so counts and shares are approximate.", "A shell's centre is the mean energy of the middle 80% of its filled states, over all its element's atoms, and its marks are the means around their 10% and 90% points. Its count includes its share of the bonds, so a formally empty shell has one too.", "In our tests against measurement (in arXiv:1505.05245 and arXiv:2007.11150), r²SCAN put the d states of Zn and Cd 1.6 to 3.2 eV too high.", "Energies are from the Fermi level, and states are counted down to −12 eV, or −17 for Zn 3d. A shell may have gaps between its marks, so its centre is a mean and needn't be a level. Weight in a distant band can pull a mark far out, and the centre too.", "Densities of states are of both spins, and are converged to about 5%, except beside narrow peaks and in dips. Those at the Fermi level are averaged over about 0.1 eV, so beside a steep edge they take in its tail."], "caution": "Some of these results are doubtful; see the notes after them.", "values": {"filled_shells": {"Ni 3d": {"electrons_per_atom": 9.1, "centre_eV": -1.8, "lower_mark_eV": -3.0, "upper_mark_eV": -0.8}, "Pd 4d": {"electrons_per_atom": 9.6, "centre_eV": -3.62, "lower_mark_eV": -5.7, "upper_mark_eV": -2.2}, "Zn 3d": {"electrons_per_atom": 10.0, "centre_eV": -7.82, "lower_mark_eV": -8.5, "upper_mark_eV": -7.2}}, "states_at_the_fermi_level_per_eV_per_atom": 0.31, "mean_states_per_eV_per_atom_in_ranges_from_the_fermi_level": {"−1.5 to 0 eV": 0.5, "−0.3 to 0 eV": 0.34, "0 to 0.3 eV": 0.3, "0 to 1.5 eV": 0.23}, "shares_at_the_fermi_level_percent": {"Ni 3d": 21, "Pd 4d": 6, "Zn 3d": 2, "the rest": 71}, "states_at_the_fermi_level_per_eV_per_atom_of_its_element": {"Ni 3d": 0.54, "Pd 4d": 0.15, "Zn 3d": 0.007}}, "structure": {"cell": {"a": 3.761, "c": 7.478}, "sites": [["Ni", "1a", 0, 0, 0], ["Pd", "1b", 0, 0, 0.5], ["Zn", "1c", 0.5, 0.5, 0], ["Zn", "1d", 0.5, 0.5, 0.5], ["Zn", "4i", 0, 0.5, 0.2392]], "relaxed_in": "r²SCAN", "starting_structure": "a calculated one from the Alexandria database"}, "ground_state": {"method": "r²SCAN", "program": "our DFT code", "energy_above_hull_meV_per_atom": 35, "magnetic_order": "none"}, "notes_on_the_results": {"notes": ["Within 1.5 eV of the Fermi level the density of states, per eV and atom and averaged over about 0.1 eV, is highest (0.89) at −1.40 eV. Within 1.5 eV of the Fermi level it is lowest (0.19) at +1.30 eV.", "The rest of the states lies in shells that aren't named, such as most elements' outer s, or in no orbital, as between the atoms. At the Fermi level it is so large that the named shells are a poor description. Most metals' empty p shells aren't projected on, so their neighbours' counts and shares take in part of that weight."]}, "run_times": {"this_property": ["Our DFT code, r²SCAN single point with density of states (8 atoms, 500 k-points, 2,916-point k-mesh for the density of states): 16 s on 16 vCPUs (AMD EPYC)."]}}